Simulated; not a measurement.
{"formula": "Gd3Sb5O12", "space_group": "I-43m", "property": "lattice thermal conductivity", "of": {"temperature_K": 300}, "method": {"name": "the phonons' Boltzmann equation with three-phonon, four-phonon and isotope scattering but none by spins, and wave-like tunnelling between branches, on forces from r²SCAN", "program": "The DFT code, phono3py 4.13 and FourPhonon 1.3, with our own scripts for the force constants and the isotopes' scattering", "known_error": "In our test of r²SCAN near 300 K on 7 crystals with such strongly damped phonons, it was typically a factor of 1.4 from the measured value, and mostly too low. None of those was a metal or a magnet, or held hydrogen. Our tests used an earlier version of our scripts."}, "notes": ["The conductivity is a mean over directions, for the perfect lattice as it is at 0 K, whether or not that survives to this temperature.", "The force constants were fitted to the forces in 36 randomly displaced supercells, with Born charges found by perturbation theory with PBEsol, on the crystal as relaxed in that.", "The strongest bonds set the cubic forces' share, which says little of a loosely held atom.", "The carriers' medians are weighted by the heat that each mode carries, and that of the free path needn't be the product of the other two. These medians follow whichever modes still carry the heat, so more scattering can raise them.", "Branches are counted from the lowest at each wavevector.", "The phonons' mesh has 125 wavevectors, and a listed mode's share of the heat is that of all its equivalent wavevectors together. The modes nearest Γ also stand for the longer waves that the mesh misses, so their shares, and those of the lowest frequencies, depend on the mesh.", "Tunnelling between branches is in the conductivity, and is left out of the shares of the heat and of the medians.", "An element's sites are numbered in the order in which the structure lists them.", "The heat capacity and the diffusivity too are the vibrations' alone.", "Wavevectors q are in the reciprocal axes of the conventional cell.", "The values leave out spin–orbit coupling.", "The remaining notes are on the crystal's structure and ground state.", "The gap in r²SCAN is typically 20 to 30% too narrow, by our tests.", "r²SCAN can choose the wrong magnetic order, or give one to a crystal that really has none."], "caution": "Some of these results are doubtful; see the notes after them.", "structure": {"cell": {"a": 10.886}, "sites": [["Gd", "12d", 0.25, 0.5, 0], ["Sb", "8c", 0.244, 0.244, 0.244], ["Sb", "12e", 0.2817, 0, 0], ["O", "24g", 0.0991, 0.0991, 0.3947], ["O", "24g", 0.1389, 0.1389, 0.6628]], "relaxed_in": "r²SCAN", "starting_structure": "a measured one from the Crystallography Open Database"}, "values": {"conductivity_W_per_m_K": null, "isotopically_pure_conductivity_W_per_m_K": null, "conductivity_in_100_nm_grains_W_per_m_K": 1.3, "frequency_below_which_heat_is_carried_in_100_nm_grains_cm-1": {"50%": 36, "90%": 198}, "percent_of_heat_by_the_lowest_three_branches_in_100_nm_grains": 76, "lattice_thermal_diffusivity_mm2_per_s": null, "isochoric_heat_capacity_MJ_per_m3_K": 2.09, "heat_carriers": null, "frequency_below_which_heat_is_carried_cm-1": {"50%": 35, "90%": 123}, "percent_of_heat_by_frequency_cm-1": {"0 to 25": 42, "25 to 50": 40, "50 to 75": 5, "75 to 100": 2, "100 to 125": 2, "125 to 150": 1, "150 to 175": 1, "175 to 200": 1, "200 to 225": 1, "225 to 250": 1, "over 250": 5}, "percent_of_heat_by_branch": {"1": 21, "2": 42, "3": 22, "4": 0, "5": 0, "6": 0, "7 to 120": 14}, "modes_that_carry_the_most_heat": [{"branch": 2, "at": "q = (1/5, 1/5, 0)", "equivalent_wavevectors": 12, "frequency_cm-1": 24, "speed_km_per_s": 2.5, "lifetime_ps": null, "percent_of_heat": null}, {"branch": 3, "at": "q = (1/5, 1/5, 0)", "equivalent_wavevectors": 12, "frequency_cm-1": 37, "speed_km_per_s": 3.9, "lifetime_ps": null, "percent_of_heat": null}, {"branch": 1, "at": "q = (1/5, 1/5, 0)", "equivalent_wavevectors": 12, "frequency_cm-1": 21, "speed_km_per_s": 2.3, "lifetime_ps": null, "percent_of_heat": null}, {"branch": 2, "at": "q = (2/5, 1/5, 1/5)", "equivalent_wavevectors": 24, "frequency_cm-1": 37, "speed_km_per_s": 2.0, "lifetime_ps": null, "percent_of_heat": null}, {"branch": 1, "at": "q = (2/5, 1/5, 1/5)", "equivalent_wavevectors": 24, "frequency_cm-1": 36, "speed_km_per_s": 2.1, "lifetime_ps": null, "percent_of_heat": null}, {"branch": 3, "at": "q = (2/5, 0, 0)", "equivalent_wavevectors": 6, "frequency_cm-1": 51, "speed_km_per_s": 3.2, "lifetime_ps": null, "percent_of_heat": null}, {"branch": 2, "at": "q = (2/5, 0, 0)", "equivalent_wavevectors": 6, "frequency_cm-1": 29, "speed_km_per_s": 2.2, "lifetime_ps": null, "percent_of_heat": null}, {"branch": 1, "at": "q = (2/5, 0, 0)", "equivalent_wavevectors": 6, "frequency_cm-1": 29, "speed_km_per_s": 2.2, "lifetime_ps": null, "percent_of_heat": null}], "heat_capacity_weighted_anharmonic_linewidth_percent_of_frequency": 4.5, "cubic_forces_at_classical_thermal_displacements_percent_of_harmonic": 15, "four_phonon_percent_of_heat_carrying_phonons_scattering": null, "tunnelling_percent_of_conductivity": null}, "ground_state": {"method": "r²SCAN", "program": "dft", "energy_above_hull_meV_per_atom": 0, "magnetic_order": "ferrimagnetic", "kind_of_order_is_decided_in_this_method": false}, "notes_on_the_results": {"notes": ["The isotopes' scattering is by Tamura's formula, with each atom's density of modes from our own sum over 8,333 wavevectors, in place of phono3py's widths.", "The forces are those of the ferrimagnetic state that was calculated, at 0 K. Its spins then have less symmetry than the crystal, so the fit averages the force constants over their domains, and misses the harmonic forces by 1.2%. Heat that the spins carry is left out, and so is their scattering of phonons. That scattering would lower the lattice's part, above all where the spins are disordered. In our test at 300 K, MnF₂, MnO and MnTe, and NiO and Fe₂O₃ with a U, came out at 0.7 to 1.4 times their measured conductivities, but Cr₂O₃ at 3.4 times.", "The bulk crystal's conductivity isn't settled, since in the relaxation-time approximation it changes by 39% between a coarser mesh of phonons and this one. That goes for the figures that rest on it too, and the value in grains and the shares of the heat are only rough.", "In a piezoelectric crystal single modes' lifetimes are sensitive to the dynamical quadrupoles, which are left out. So the listed modes have no lifetimes or shares of the heat, and only the speed is given for the carriers.", "The conductivity would be 8% higher without four-phonon scattering, and unchanged in the relaxation-time approximation.", "Our own correction for the longest sound waves, which phono3py's mesh samples poorly, gives 20% of the conductivity.", "The grains' walls are taken to scatter every phonon. The conductivity in grains includes 0.48 W/(m K) of tunnelling, which was calculated again with the walls' scattering added to the modes' widths.", "Tunnelling isn't calculated again for the mean values without four-phonon scattering and with one isotope of each element, but is held at 0.48 W/(m K).", "By the fitted force constants, the lowest optical mode at Γ is 61 cm⁻¹, with 52% of its kinetic energy on Sb (46% on Sb2) and 45% on Gd; and the lowest mode of the waves that double the cell, at N, is 42 cm⁻¹, moving the atoms mostly across the wavevector, with 49% of its kinetic energy on Sb (34% on Sb2 and 15% on Sb1), 39% on Gd and 12% on O. A mode can be low because its atoms are heavy, so these shares needn't show which atom is held most loosely.", "At 300 K its phonons are strongly damped. Heat then also shifts their frequencies, which is left out, and can change the value by a third or more.", "A separate calculation of its harmonic spectrum, by frozen waves, found no imaginary mode at its own wavevectors.", "The remaining notes are on the crystal's structure and ground state.", "The magnetic order is undecided, since the lowest states are too close to rank with confidence."]}, "run_times": {"this_property": ["Drawing of randomly displaced supercells: 3 s on 4 vCPUs (AMD EPYC).", "r²SCAN single point, 40 runs (spin-polarised): from 59 s (120 atoms, 4 k-points) to 4.0 min (200 atoms, 4 k-points) on 16 vCPUs (AMD EPYC), summing to 69 min.", "PBEsol single point (40 atoms, 3×3×3 k-mesh, spin-polarised): 47 s on 4 vCPUs (AMD EPYC).", "PBEsol single point (40 atoms, 4×4×4 k-mesh, spin-polarised): 30 s on 16 vCPUs (AMD EPYC).", "PBEsol relaxation (40 atoms, 3×3×3 k-mesh, spin-polarised, 6 steps): 31 s on 16 vCPUs (AMD EPYC).", "PBEsol single point with band energies, 2 runs (40 atoms, 4×4×4 k-mesh, spin-polarised): 55 s (bands at 25 k-points) and 80 s (bands at 31 k-points) on 16 vCPUs (AMD EPYC).", "PBEsol DFPT permittivity and Born charges with their ground state (40 atoms, 3×3×3 k-mesh, further k-points of its own for the field's response, spin-polarised): 1.8 min on 16 vCPUs (AMD EPYC).", "phono3py and FourPhonon, phonon Boltzmann transport with three-phonon scattering and randomly sampled four-phonon processes, after a fit of force constants to given forces (40 atoms, 125 three-phonon q-points): 3.1 min on 16 vCPUs (AMD EPYC).", "Together these used 21 vCPU-hours."]}}